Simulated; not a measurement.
{"formula": "Na2CaHfO4", "space_group": "P2/m", "property": "relaxed structure and formation energy", "method": {"name": "r²SCAN", "program": "dft", "known_error": "On oxides and halides in our tests, it missed measured formation enthalpies by 0.07 eV per atom and volumes by 1% on average. Its competing phases and elements may have used any of our builds. Put on one zero, their energies agreed within 0.13 meV per atom in nine of ten, but about one magnetic run in fifty ended in another state."}, "notes": ["A learned potential took the relaxation's first steps, and DFT finished it. No distortion of lower symmetry was looked for, except any that an order of spins or orbitals brings, so the crystal may be unstable against one.", "The values with spin–orbit coupling rest on a further run, with no atom moved. All the others leave it out.", "The hull is built from a list of measured and predicted phases of these elements, in the same method. Most of those were relaxed by a learned potential and then loosely by DFT, which in a few left the potential's cell as it was.", "In our tests the cohesive energies of 22 transition metals missed by 0.4 eV per atom on average, and a compound carries its elements' errors in proportion.", "A label such as Na1 counts that element's sites, in the structure's order.", "The formation energy is relative to bcc Na, fcc Ca, hcp Hf and O₂ molecules.", "Our list of phases has no other structure of this formula, so none was compared.", "The gap in r²SCAN is typically 20 to 30% too narrow, by our tests."], "structure": {"cell": {"a": 5.774, "b": 3.257, "c": 5.772, "beta": 109.57}, "sites": [["Na", "1a", 0, 0, 0], ["Na", "1e", 0.5, 0.5, 0], ["Ca", "1f", 0, 0.5, 0.5], ["Hf", "1g", 0.5, 0, 0.5], ["O", "2m", 0.2709, 0, 0.7089], ["O", "2n", 0.286, 0.5, 0.2909]], "relaxed_in": "r²SCAN", "before_relaxation": {"source": "a calculated one from the Alexandria database", "space_group": "P2/m", "cell": {"a": 5.824, "b": 3.276, "c": 5.859, "beta": 109.54}, "sites": [["Na", "1a", 0, 0, 0], ["Na", "1e", 0.5, 0.5, 0], ["Ca", "1f", 0, 0.5, 0.5], ["Hf", "1g", 0.5, 0, 0.5], ["O", "2m", 0.2715, 0, 0.7068], ["O", "2n", 0.2874, 0.5, 0.2932]]}}, "values": {"formation_energy_eV_per_atom": -2.902, "energy_above_hull_meV_per_atom": 38, "cohesive_energy_eV_per_atom": 5.65, "band_gap_eV": 4.27, "gap_is_direct": true, "least_direct_gap_eV": 4.27, "density_g_per_cm3": 5.33, "volume_Å3_per_atom": 12.79, "magnetic_order": "none", "formation_energy_with_spin_orbit_eV_per_atom": -2.901, "band_gap_with_spin_orbit_eV": 4.27, "least_direct_gap_with_spin_orbit_eV": 4.27, "dimensions_of_bonding": 3, "is_polar": false, "nearest_neighbours_Å": {"Hf–O": 2.07, "Ca–O": 2.3, "Na–O": 2.39}, "neighbours": {"Na1": "6 O (4 at 2.52 and 2 at 2.65 Å) [NaO₆ octahedron, angles 81 to 99°]", "Na2": "6 O at 2.39 Å [NaO₆ octahedron, angles 79 to 101°]", "Ca": "6 O (4 at 2.30 and 2 at 2.35 Å) [CaO₆ octahedron, angles 78 to 102°]", "Hf": "6 O (2 at 2.07 and 4 at 2.15 Å) [HfO₆ octahedron, angles 82 to 98°]", "O1": "1 Hf at 2.07 Å, 2 Ca at 2.30 Å and 3 Na (2 at 2.39 and 1 at 2.65 Å)", "O2": "2 Hf at 2.15 Å, 1 Ca at 2.35 Å and 3 Na (1 at 2.39 and 2 at 2.52 Å)"}, "shortest_distances_of_other_pairs_Å": {"Na–Na": 3.26, "Ca–Ca": 3.26, "Hf–Hf": 3.26, "Na–Ca": 3.31, "Na–Hf": 3.31, "Ca–Hf": 3.31}, "lowest_mixture_of_other_formulas": [{"formula": "Na2HfO3", "space_group": "C2/c", "share_of_atoms": 0.75, "formation_energy_eV_per_atom": -2.848, "structure_is_by_analogy": true}, {"formula": "CaO", "space_group": "Fm-3m", "share_of_atoms": 0.25, "formation_energy_eV_per_atom": -3.219, "structure_is_from": "the Materials Project"}], "energy_above_that_mixture_meV_per_atom": 38}, "notes_on_the_results": {"notes": ["Through its 6 O, Na1 shares edges with 6 Na, 4 Ca and 2 Hf, and corners with 6 Hf. Through its 6 O, Na2 shares edges with 6 Na, 2 Ca and 4 Hf, and corners with 6 Ca. Through its 6 O, Ca shares edges with 6 Na, 2 Ca and 4 Hf, and corners with 6 Na. Through its 6 O, Hf shares edges with 6 Na, 4 Ca and 2 Hf, and corners with 6 Na.", "No moments survive from a start with parallel spins.", "The band gap is direct, at Γ."]}, "run_times": {"relaxation_and_ground_state": ["The learned potential PET-MAD, first guess at the structure, which DFT may not use (8 atoms): 13 s on 4 vCPUs (AMD EPYC).", "r²SCAN single point, 3 runs (8 atoms): from 11 s (96 k-points, spin-polarised) to 36 s (384 k-points) on 4 vCPUs (Intel Xeon), summing to 61 s.", "r²SCAN relaxation (8 atoms, 96 k-points, 6 steps): 16 s on 4 vCPUs (Intel Xeon).", "r²SCAN single point with band energies, 2 runs (8 atoms, 96 k-points): 7 s (bands at 16 k-points) and 16 s (bands at 180 k-points) on 4 vCPUs (Intel Xeon).", "r²SCAN+SOC single point with band energies (8 atoms, 54 k-points, bands at 12 k-points): 17 s on 4 vCPUs (Intel Xeon).", "Together these used 8.7 vCPU-minutes."]}}